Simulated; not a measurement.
{"formula": "LiSr2TcH6", "space_group": "P-3m1", "property": "spin–orbit splittings at the band edges", "method": {"name": "r²SCAN with spin–orbit coupling", "program": "dft", "known_error": "In our tests on 11 semiconductors with no atom heavier than tellurium, r²SCAN's split-off energies were typically 5% under the measured ones (in Carrier and Wei, arXiv:cond-mat/0403409), while its gaps are usually too narrow, and its spin splittings have had only one test against measurement (Sakano et al., arXiv:1205.3005)."}, "notes": ["The bands, and so the gap, were made self-consistent with spin–orbit coupling, with no atom moved.", "The crystal has an inversion, which with time reversal keeps every level twofold, so no band's spins are split.", "The remaining notes are on the crystal's structure and ground state.", "The gap in r²SCAN is typically 20 to 30% too narrow, by our tests."], "caution": "The crystal's structure or ground state is in some doubt; see the notes after the results.", "values": {"r²SCAN_gap_without_the_coupling_eV": 1.99, "r²SCAN_gap_with_the_coupling_eV": 1.95, "valence_top_at": "Γ", "conduction_bottom_at": "H", "valence_spin_splitting_meV": 0, "valence_spin_splitting_coefficient_α_eV_Å": 0, "conduction_spin_splitting_meV": 0, "conduction_spin_splitting_coefficient_α_eV_Å": 0}, "structure": {"cell": {"a": 5.345, "c": 4.859}, "sites": [["Li", "1a", 0, 0, 0], ["Sr", "2d", "1/3", "2/3", 0.2805], ["Tc", "1b", 0, 0, 0.5], ["H", "6i", 0.1575, 0.8425, 0.7201]], "relaxed_in": "r²SCAN", "starting_structure": "a calculated one from the Alexandria database"}, "ground_state": {"method": "r²SCAN", "program": "dft", "energy_above_hull_meV_per_atom": 36, "magnetic_order": "none"}, "notes_on_the_results": {"notes": ["Without the coupling, neither edge is a threefold level that lies clear of the other bands, so no split-off energy is given.", "The remaining notes are on the crystal's structure and ground state.", "The crystal lies 36 meV per atom above another structure of this formula, one from our own calculations in space group Fm-3m."]}, "run_times": {"this_property": ["r²SCAN+SOC single point with band energies (10 atoms, 5×5×5 k-mesh, with a search for the band edges over many further k-points): 6 s on 16 vCPUs (AMD EPYC)."]}}